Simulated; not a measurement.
{"formula": "K2HgSe", "space_group": "Fm-3m", "property": "orbital make-up of the electronic states", "method": {"name": "r²SCAN+rVV10, with Löwdin's projections of the states", "program": "our DFT code", "known_error": "In our tests on 61 crystals, our DFT code and VASP agreed within 0.05 eV on a centre and 1 point on a share nine times in ten, but another choice of orbitals often changes a share by 10 to 60% of itself, and typically moves a centre by 0.1 eV, or by 0.3 for an early metal's d and 0.7 for a metal's p."}, "notes": ["Our DFT code projects the states on free atoms' orbitals, made orthogonal by Löwdin's method, and our own script averages over energy, so counts and shares are approximate.", "A shell's centre is the mean energy of the middle 80% of its filled states, over all its element's atoms, and its marks are the means around their 10% and 90% points. Its count includes its share of the bonds, so a formally empty shell has one too.", "Energies are from the valence-band top, and states are counted down to −17 eV. A shell may have gaps between its marks, so its centre is a mean and needn't be a level. Weight in a distant band can pull a mark far out, and the centre too.", "The shares of the highest filled and the lowest empty state are means over any states that are degenerate with them. Those within 0.3 eV can differ, since a flatter band nearby can outweigh that state.", "These states are calculated without spin–orbit coupling, which would split Hg 5d and Se 4p.", "The remaining notes are on the crystal's structure and ground state.", "The gap in r²SCAN+rVV10 is typically 20 to 30% too narrow, by our tests.", "With spin–orbit coupling a gap in r²SCAN+rVV10 is usually too narrow, so it needn't be nearer the real one than the gap without."], "caution": "Some of these results are doubtful; see the notes after them.", "values": {"filled_shells": {"K 3p": {"electrons_per_atom": 6.0, "centre_eV": -13.75, "lower_mark_eV": -13.9, "upper_mark_eV": -13.6}, "Hg 5d": {"electrons_per_atom": 10.0, "centre_eV": -6.48, "lower_mark_eV": -6.5, "upper_mark_eV": -6.4}, "Se 4p": {"electrons_per_atom": 5.3, "centre_eV": -0.75, "lower_mark_eV": -1.4, "upper_mark_eV": -0.3}}, "shares_within_0.3_eV_of_the_valence_band_top_percent": {"Se 4p": 80, "the rest": 20}, "shares_within_0.3_eV_of_the_conduction_band_bottom_percent": {"Se 4p": 3, "the rest": 97}, "shares_of_the_highest_filled_state_percent": {"Se 4p": 76, "the rest": 23}, "shares_of_the_lowest_empty_state_percent": {"the rest": 100}}, "structure": {"cell": {"a": 7.853}, "sites": [["K", "8c", 0.25, 0.25, 0.25], ["Hg", "4a", 0, 0, 0], ["Se", "4b", 0.5, 0.5, 0.5]], "relaxed_in": "r²SCAN+rVV10", "starting_structure": "a calculated one from the Alexandria database"}, "ground_state": {"method": "r²SCAN+rVV10", "program": "our DFT code", "energy_above_hull_meV_per_atom": 42, "magnetic_order": "none"}, "notes_on_the_results": {"notes": ["The highest energy at which K 3p holds most of the states is −13.57 eV, and the next band begins 2.50 eV above that.", "The rest of the states lies in shells that aren't named, such as most elements' outer s, or in no orbital, as between the atoms. At the conduction-band bottom it is so large that the named shells are a poor description. Most metals' empty p shells aren't projected on, so their neighbours' counts and shares take in part of that weight."]}, "run_times": {"this_property": ["Our DFT code, r²SCAN+rVV10 single point with density of states (4 atoms, 6×6×6 k-mesh, 12×12×12 k-mesh for the density of states): 15 s on 4 vCPUs (Intel Xeon)."]}}